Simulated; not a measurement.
{"formula": "Li2NH", "space_group": "Pnma", "property": "relaxed structure and formation energy", "method": {"name": "r²SCAN", "program": "dft", "known_error": "On compounds other than oxides and halides in our tests, it missed measured formation enthalpies by 0.06 eV per atom and volumes by 1.6% on average. Its competing phases and elements may have used any of our builds. Put on one zero, their energies agreed within 0.13 meV per atom in nine of ten, but about one magnetic run in fifty ended in another state."}, "notes": ["A learned potential took the relaxation's first steps, and DFT finished it. No distortion of lower symmetry was looked for, except any that an order of spins or orbitals brings, so the crystal may be unstable against one.", "The hull is built from a list of measured and predicted phases of these elements, in the same method. Most of those were relaxed by a learned potential and then loosely by DFT, which in a few left the potential's cell as it was.", "The formation energy leaves out zero-point energy, which matters with so much hydrogen, and in our tests those of compounds rich in N–H bonds lay 0.06 to 0.19 eV per atom below their measured enthalpies.", "A label such as Li1 counts that element's sites, in the structure's order.", "The formation energy is relative to bcc Li, N₂ molecules and H₂ molecules.", "The gap in r²SCAN is typically 20 to 30% too narrow, by our tests."], "values": {"formation_energy_eV_per_atom": -0.556, "energy_above_hull_meV_per_atom": 26, "cohesive_energy_eV_per_atom": 3.13, "band_gap_eV": 3.0, "gap_is_direct": true, "least_direct_gap_eV": 3.0, "density_g_per_cm3": 1.5, "volume_Å3_per_atom": 7.98, "magnetic_order": "none", "dimensions_of_bonding": 3, "is_polar": false, "nearest_neighbours_Å": {"N–H": 1.03, "Li–N": 1.96}, "neighbours": {"Li1": "4 N (1 at 1.96, 2 at 2.13 and 1 at 2.23 Å) [LiN₄ tetrahedron, uneven bonds]", "Li2": "3 N (2 at 2.10 and 1 at 2.11 Å) [LiN₃, with angles of 112 and 117°]", "N": "1 H at 1.03 Å and 7 Li at 1.96 to 2.23 Å", "H": "1 N at 1.03 Å, facing 1 N at 2.65 Å (N–H···N 137°)"}, "shortest_distances_of_other_pairs_Å": {"Li–Li": 2.26}, "lowest_mixture_of_other_formulas": [{"formula": "Li15(NH)7(NH2)", "space_group": "Pc", "share_of_atoms": 0.889, "formation_energy_eV_per_atom": -0.575, "structure_is_from": "the Materials Project"}, {"formula": "Li3N", "space_group": "P6/mmm", "share_of_atoms": 0.111, "formation_energy_eV_per_atom": -0.446, "structure_is_from": "the Materials Project"}], "energy_above_that_mixture_meV_per_atom": 4}, "measured": ["Measured on Li2NH (anti-fluorite, Fm-3m): density 1.48 g/cm³.", "Measured on Li2NH (phase not stated): density 1.48 g/cm³.", "Measured on Li2NH (cubic): formation enthalpy -221 kJ/mol (298 K)."], "structure": {"cell": {"a": 5.914, "b": 3.477, "c": 6.209}, "sites": [["Li", "4c", 0.12, 0.25, 0.0752], ["Li", "4c", 0.1599, 0.25, 0.7134], ["N", "4c", 0.2899, 0.25, 0.3967], ["H", "4c", 0.1158, 0.25, 0.396]], "relaxed_in": "r²SCAN", "before_relaxation": {"source": "a calculated one from the Alexandria database", "space_group": "Pnma", "cell": {"a": 5.946, "b": 3.517, "c": 6.3}, "sites": [["Li", "4c", 0.121, 0.25, 0.0734], ["Li", "4c", 0.1584, 0.25, 0.7121], ["N", "4c", 0.2892, 0.25, 0.3952], ["H", "4c", 0.1145, 0.25, 0.3934]]}}, "notes_on_the_results": {"notes": ["Through its 4 N, Li1 shares edges with 5 Li, and corners with 14 Li (Li–N–Li 85 to 157°). Through its 3 N, Li2 shares edges with 3 Li, and corners with 12 Li (Li–N–Li 85 to 157°).", "The crystal lies 26 meV per atom above another structure of this formula, one from the Materials Project in space group Pnma too but with its atoms arranged differently. That structure has a formation energy of −0.582 eV per atom and 8.2 Å³ per atom, and is listed with 16 atoms in its primitive cell. On its own mesh of k-points, that structure's gap is 2.8 eV in r²SCAN.", "No moments survive from a start with parallel spins.", "The band gap is direct, at Γ."]}, "run_times": {"relaxation_and_ground_state": ["The learned potential PET-MAD, first guess at the structure, which DFT may not use (16 atoms): 18 s on 4 vCPUs (AMD EPYC).", "r²SCAN single point, 2 runs (16 atoms): 9 s (72 k-points, spin-polarised) and 10 s (300 k-points) on 4 vCPUs (Intel Xeon).", "r²SCAN relaxation (16 atoms, 72 k-points, 9 steps): 12 s on 4 vCPUs (Intel Xeon).", "r²SCAN single point with band energies (16 atoms, 72 k-points, bands at 111 k-points): 6 s on 16 vCPUs (Intel Xeon).", "r²SCAN single point with band energies (16 atoms, 72 k-points, bands at 4 k-points): 6 s on 4 vCPUs (Intel Xeon).", "Together these used 5.3 vCPU-minutes."]}}